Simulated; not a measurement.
{"formula": "IBr4", "space_group": "P1", "property": "Bader charges", "method": {"name": "r²SCAN+rVV10, with Bader's analysis of the density", "program": "our DFT code", "known_error": "In our tests on over 100 crystals, our DFT code's and VASP's mean charges of an element differed by 0.01 e in the median, and by about 0.3 e at most, in perchlorates, where our DFT code's match a calculation with all the electrons."}, "notes": ["Sites are numbered by element in the order of the structure's list, and are given only where an element's atoms differ by 0.05 e or more.", "A Bader charge is not an oxidation state: in a salt it's usually smaller, and in an alloy it also counts how the atoms share the space.", "Our own script averages the atoms' charges, and gives any maximum of the density on a bond between two like atoms of a non-metal or metalloid to those atoms.", "The values leave out spin–orbit coupling.", "The remaining notes are on the crystal's structure and ground state.", "With spin–orbit coupling a gap in r²SCAN+rVV10 is usually too narrow, so it needn't be nearer the real one than the gap without."], "caution": "The crystal's structure or ground state is in some doubt; see the notes after the results.", "structure": {"cell": {"a": 5.517, "b": 7.163, "c": 9.387, "alpha": 98.25, "beta": 101.26, "gamma": 97.86}, "sites": [["I", "1a", 0, 0, 0], ["I", "1a", 0.274, 0.503, 0.4969], ["Br", "1a", 0.009, 0.1628, 0.4283], ["Br", "1a", 0.2584, 0.9349, 0.7876], ["Br", "1a", 0.2385, 0.3366, 0.0898], ["Br", "1a", 0.5339, 0.8787, 0.5934], ["Br", "1a", 0.5321, 0.7555, 0.1695], ["Br", "1a", 0.686, 0.5722, 0.9193], ["Br", "1a", 0.8042, 0.3889, 0.7187], ["Br", "1a", 0.9048, 0.6415, 0.3406]], "relaxed_in": "r²SCAN+rVV10", "starting_structure": "a calculated one from the Alexandria database"}, "values": {"mean_charges_e": {"I": 0.54, "Br": -0.13}, "charges_of_unlike_sites_e": {"I1": 0.49, "I2": 0.59, "Br1": -0.28, "Br2": -0.06, "Br3": -0.15, "Br4": -0.19, "Br5": -0.23, "Br6": 0.02, "Br7": -0.11, "Br8": -0.07}, "mean_basin_volumes_Å3": {"I": 34.7, "Br": 34.6}}, "ground_state": {"method": "r²SCAN+rVV10", "program": "our DFT code", "energy_above_hull_meV_per_atom": 24, "magnetic_order": "none"}, "notes_on_the_results": {"notes": ["The basins leave out 2% of the cell, where the density is under 0.001 electrons per bohr³.", "The remaining notes are on the crystal's structure and ground state.", "The crystal's relaxation moved far from the starting structure.", "In our tests on crystals of molecules, so narrow a gap in r²SCAN+rVV10 was typically 25 to 40% narrower than HSE06's, which may itself be too narrow."]}, "run_times": {"this_property": ["Our DFT code, r²SCAN+rVV10 single point with Bader charges (10 atoms, 112 k-points): 22 s on 16 vCPUs (Intel Xeon)."]}}